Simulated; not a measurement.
{"step": "Ta(CH3O)3(NH3)* → Ta(CH3OH)(CH3O)2(NH2)*", "face": "ε-TaN(10-11)", "about": "Part of a network of reactions for the thermal atomic layer deposition of TaN on itself. The slab was cut from the crystal at rev-vdW-DF2's lattice (a = 5.210, c = 2.913 Å), and is 9.2 Å thick, with its lowest 58% of atoms held and N outermost. In rev-vdW-DF2 it had the lowest surface energy of 12 endings with the film's own formula, of 4 low-index faces that aren't polar, each in its smallest cell. In rev-vdW-DF2's tests of this slab with Cl, CO and an adatom, a finer k-mesh than the energies' moved an energy of adsorption by up to 0.02 eV (0.7%), a wider cell (where the site was the same) by 0.006 eV (0.3%), and more held layers by 0.03 eV (1.1%), where the percentages are of those energies' mean size. Vibrations are taken on a rigid slab, so by the reduced mass the stretch of a bond to one of its N, other than H's, can be a quarter or more too low. The film is taken to be this form of the crystal, though it may grow in another, or be amorphous.", "method": "Plane-wave PAW DFT in our DFT code. rev-vdW-DF2 made the structures and vibrations, from starts that learned potentials proposed, and r²SCAN+rVV10, optB88-vdW and RPBE are single points on those structures. optB88-vdW is close kin to rev-vdW-DF2, so their agreement shows little, and RPBE has no dispersion, so it binds large fragments too weakly. A star marks what is adsorbed. Each fragment is alone in its cell on a clean face, where a film that grows is crowded and rough. Energies are electronic, with no zero-point energy unless they say so. The slab is Ta48N48, with its lowest 56 atoms held, in a cell of 1.12 nm² by 27.5 Å, with a dipole correction. Its k-mesh is 2×2 shifted for structures and 3×3 shifted for energies, which are extrapolated from a Gaussian smearing of 0.2 eV. Each energy had a search for lower electronic states. rev-vdW-DF2's also tested for a magnet, and the other methods have spin only where it found one. Wavenumbers are with the slab held still, so by the reduced mass the stretch of a bond to one of its atoms is too low, by up to about half where that atom is much the lighter. Reactants and products are each at their lowest found, and apart, from runs that aren't among those timed here. Atoms count as bonded within 1.22 times the sum of their covalent radii plus 0.1 Å, and hollows of different stacking aren't told apart.", "search": "The learned potential PET-MAD began 18 scans and 40 guesses with the bonds half made, and refined the lowest, which it also tried at 24 other places. Another learned potential climbed from 32 copies of the lowest tops. DFT tried 4 of the lowest paths, and a lower one may exist. Moves between sites and conformers are taken to be faster than the step. One calculator jumped between all these structures, which is the likely cause of any warning on its trajectory's energy.", "known_errors": ["Against 15 barriers of small molecules on Ru, Rh, Ir and NiAl, derived from measurements (three are those of functionals that match molecular beams, one of them RPBE), the mean absolute error was 0.41 eV (46% of the mean size) in rev-vdW-DF2, 0.50 (55%) in r²SCAN+rVV10, 0.35 (39%) in optB88-vdW and 0.16 (18%) in RPBE. On average rev-vdW-DF2 put the 7 from the gas 0.56 eV (77%) too low, the 5 splittings on the surface 0.29 eV (31%) too low and the 3 recombinations 0.28 eV (22%) too high. In rev-vdW-DF2, 29 differences between them of over 0.2 eV (0.87 on average) were 58% off, and 86% had the right sign. So rev-vdW-DF2 missed our pass mark (0.2 eV and 25%, with differences under 50% off and 85% right in sign). RPBE met it. Trends between faces are barely tested. No measured case had a halogen, a precursor or a large ligand, or was on Mo or a silicide.", "In all 26 whole reactions that were checked against tabulated enthalpies (of metal halides, carbonyls and RuO₄), all four methods put the way from the gaseous precursor to the film too far uphill, by a mean 1.6 to 1.9 eV a molecule (47% to 57% of the mean size). Their spread doesn't show this error, and how it's shared among the steps is unknown.", "A random 162 steps were searched again on PET-MAD alone, about three times as hard and from another seed. In rev-vdW-DF2 its top was over 0.1 eV lower (about 14% of a typical barrier) in 24, and that much higher in 11. Only 10 of the lower ones were converged saddles that lead to the products, and those were at most 0.5 eV lower.", "As a test of the program alone, VASP made r²SCAN+rVV10 single points on the same structures for 1099 steps of smaller fragments without spin. Its barriers differed from our DFT code's by a mean 0.004 eV (0.6% of their mean size), and by at most 0.03."], "outcome": "The top is a saddle that was converged on DFT's forces, with a negative curvature along its mode. DFT relaxations from its two sides gave the structures before and after it. Those could stop at 0.05 eV/Å, so either may be a shelf and no true minimum.", "top_above_the_reactants_eV": {"rev-vdW-DF2": 1.31, "r²SCAN+rVV10": 1.35, "optB88-vdW": 1.31, "RPBE": 0.95, "range": "0.40 eV, 33% of their mean size (0.04 eV without RPBE)"}, "reaction_energy_eV": {"rev-vdW-DF2": 0.49, "r²SCAN+rVV10": 0.45, "optB88-vdW": 0.51, "RPBE": 0.45, "range": "0.06 eV, 13% of their mean size (0.06 eV without RPBE)", "signs": "agree"}, "rates": {"about": "By transition-state theory, at kT/h over the highest in free energy of the top and the two sides, with no tunnelling, diffusion or count of equivalent paths. Where two fragments meet, a constant is per site, and is to be multiplied by both coverages. The adsorbate's atoms vibrate harmonically on a rigid slab, with imaginary modes and those under 50 cm⁻¹ raised to that, which understates the entropy of what is loosely bound.", "°C": [200, 300, 400], "forward": {"rev-vdW-DF2_zero_point_change_to_the_top_eV": -0.13, "rev-vdW-DF2_prefactor_over_the_top_at_300_°C_per_s": "3.6e+13", "log10_rate_constant_per_s": {"rev-vdW-DF2": [0.9, 3.2, 4.8], "r²SCAN+rVV10": [0.4, 2.8, 4.4], "optB88-vdW": [0.9, 3.2, 4.8], "RPBE": [4.7, 6.3, 7.4], "range": [4.3, 3.5, 3.0], "range_without_RPBE": [0.5, 0.4, 0.4]}}, "backward": {"rev-vdW-DF2_zero_point_change_to_the_top_eV": -0.11, "rev-vdW-DF2_prefactor_over_the_top_at_300_°C_per_s": "9.4e+13", "log10_rate_constant_per_s": {"rev-vdW-DF2": [6.3, 7.7, 8.7], "r²SCAN+rVV10": [5.5, 7.0, 8.1], "optB88-vdW": [6.6, 7.9, 8.9], "RPBE": [9.7, 10.5, 11.1], "range": [4.2, 3.5, 3.0], "range_without_RPBE": [1.1, 0.9, 0.8]}}}, "in_rev-vdW-DF2": {"apart": {"Ta(CH3O)3(NH3)*": "Ta to 1 N and 4 Ta; O to 1 Ta (×3)", "Ta(CH3OH)(CH3O)2(NH2)*": "Ta to 1 N and 4 Ta; O to 1 Ta (×2); N to 1 Ta"}, "along_the_path": {"before": {"eV_against_the_top_on_the_structures_mesh": -1.0, "parting_N17–H18_Å": 1.02, "forming_O6–H18_Å": 2.56, "bonded": "Ta to 1 N and 4 Ta; O to 1 Ta (×2)"}, "top": {"eV_against_the_top_on_the_structures_mesh": 0.0, "parting_N17–H18_Å": 1.48, "forming_O6–H18_Å": 1.1, "bonded": "Ta to 1 N and 4 Ta; O to 1 Ta (×2)"}, "after": {"eV_against_the_top_on_the_structures_mesh": -0.02, "parting_N17–H18_Å": 1.79, "forming_O6–H18_Å": 1.01, "bonded": "Ta to 1 N and 4 Ta; O to 1 Ta (×2)"}}, "at_the_top": {"bonds_to_the_slab_Å": {"Ta1–N(s)": [2.12], "Ta1–Ta(s)": [2.86, 2.96, 3.23, 3.39], "O11–Ta(s)": [2.06], "O16–Ta(s)": [2.13]}, "own_bonds_Å": {"Ta1–O6": 2.17, "C2–O6": 1.43, "Ta1–O11": 2.22, "C7–O11": 1.44, "Ta1–O16": 2.04, "C12–O16": 1.44, "Ta1–N17": 2.19}, "bader_charge_e": -0.13, "bader_charges_e": {"Ta1": 1.77, "C2": 0.47, "O6": -1.15, "C7": 0.46, "O11": -1.18, "C12": 0.45, "O16": -1.17, "N17": -1.22}, "work_function_eV": {"clean": 4.28, "with_it": 3.13}, "d_band_centre_of_the_bonded_atoms_when_clean_eV": 0.9, "largest_move_of_a_slab_atom_Å": 0.25, "wavenumbers_cm-1": "398i 49 62 73 89 101 113 121 132 150 155 161 161 194 218 222 246 267 300 320 375 398 440 452 491 577 653 775 982 998 1036 1118 1122 1129 1135 1144 1155 1224 1407 1410 1412 1418 1433 1434 1435 1439 1443 1516 1993 2911 2917 2931 2983 2993 3000 3002 3014 3024 3403 3490", "structure_Å": "Ta1 0.00 0.00 1.36; C2 2.60 1.88 2.55; H3 2.13 2.86 2.37; H4 3.11 1.88 3.53; H5 3.34 1.69 1.76; O6 1.63 0.83 2.53; C7 -1.66 2.71 2.28; H8 -2.55 2.07 2.40; H9 -1.16 2.88 3.24; H10 -1.98 3.68 1.87; O11 -0.75 2.09 1.36; C12 -1.87 -2.42 2.26; H13 -1.99 -1.87 3.21; H14 -1.67 -3.48 2.46; H15 -2.79 -2.32 1.66; O16 -0.75 -1.89 1.54; N17 -0.49 0.22 3.48; H18 0.87 0.78 3.32; H19 -0.50 -0.65 4.03; H20 -1.24 0.81 3.84; Ta(s) 1.03 0.37 -1.29; Ta(s) -2.38 0.28 -0.80; Ta(s) -0.18 2.85 -0.47; Ta(s) -0.29 -2.28 -0.51; N(s) 1.36 -1.14 0.18"}}, "run_times": ["a search for a fragment's poses with the learned potential PET-MAD (116 atoms): 1,242 s on 16 vCPUs (AMD EPYC).", "a search for a step's saddles with the learned potential PET-MAD (116 atoms): 1,409 s on 16 vCPUs (AMD EPYC).", "rev-vdW-DF2 search for a saddle and its ends in our DFT code, with the learned potential PET-MAD choosing the steps, 2 runs (116 atoms): 873 to 6,224 s each on 16 vCPUs (AMD EPYC).", "rev-vdW-DF2 relaxation of a slab in our DFT code (96 atoms): 72 s on 16 vCPUs (AMD EPYC).", "rev-vdW-DF2 single point on a slab in our DFT code, with a search for lower electronic states, 3 runs (96 to 116 atoms): 88 to 1,816 s each on 16 vCPUs (AMD EPYC, Intel Xeon).", "r²SCAN+rVV10 single point on a slab in our DFT code, with a search for lower electronic states, 2 runs (96 to 116 atoms): 280 to 400 s each on 16 vCPUs (AMD EPYC, Intel Xeon).", "optB88-vdW single point on a slab in our DFT code, with a search for lower electronic states, 2 runs (96 to 116 atoms): 127 to 140 s each on 16 vCPUs (AMD EPYC, Intel Xeon).", "RPBE single point on a slab in our DFT code, with a search for lower electronic states, 2 runs (96 to 116 atoms): 103 to 168 s each on 16 vCPUs (Intel Xeon).", "searches for saddles and their ends with a learned potential, and not DFT (116 atoms): 47 s on one shared H100.", "rev-vdW-DF2 force constants of an adsorbate by finite differences in our DFT code, 4 runs (116 atoms): 840 to 1,834 s each on 16 vCPUs (AMD EPYC, Intel Xeon)."]}